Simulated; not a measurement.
{"formula": "LaBiSe3", "space_group": "Pnma", "property": "spin–orbit splittings at the band edges", "method": {"name": "r²SCAN with spin–orbit coupling", "program": "dft", "known_error": "In our tests on 11 semiconductors with no atom heavier than tellurium, r²SCAN's split-off energies were typically 5% under the measured ones (in Carrier and Wei, arXiv:cond-mat/0403409), while its gaps are usually too narrow, and its spin splittings have had only one test against measurement (Sakano et al., arXiv:1205.3005)."}, "notes": ["The bands, and so the gap, were made self-consistent with spin–orbit coupling, with no atom moved.", "The crystal has an inversion, which with time reversal keeps every level twofold, so no band's spins are split.", "The ground state's gap with the coupling is from another run, whose band edges were sought in another way.", "Coordinates of k are in the reciprocal axes of the conventional cell.", "The remaining notes are on the crystal's structure and ground state.", "Without spin–orbit coupling, the gap in r²SCAN+rVV10 of a compound of Pb, Bi or Po can be far wider than the real one, as it is in PbTe and Bi₂Te₃.", "With spin–orbit coupling a gap in r²SCAN+rVV10 is usually too narrow, so it needn't be nearer the real one than the gap without."], "caution": "The crystal's structure or ground state is in some doubt; see the notes after the results.", "structure": {"cell": {"a": 8.023, "b": 4.188, "c": 16.242}, "sites": [["La", "4c", 0.1319, 0.25, 0.1987], ["Bi", "4c", 0.2806, 0.25, 0.9547], ["Se", "4c", 0.0039, 0.25, 0.3933], ["Se", "4c", 0.1559, 0.25, 0.7818], ["Se", "4c", 0.3742, 0.25, 0.5643]], "relaxed_in": "r²SCAN+rVV10", "starting_structure": "a calculated one from the Alexandria database"}, "values": {"r²SCAN_gap_without_the_coupling_eV": 1.45, "r²SCAN_gap_with_the_coupling_eV": 1.0, "valence_top_at": "near k = (0.35, 0, 0)", "conduction_bottom_at": "near k = (0.46, 0.06, 0)", "valence_spin_splitting_meV": 0, "valence_spin_splitting_coefficient_α_eV_Å": 0, "conduction_spin_splitting_meV": 0, "conduction_spin_splitting_coefficient_α_eV_Å": 0}, "ground_state": {"method": "r²SCAN+rVV10", "program": "dft", "energy_above_hull_meV_per_atom": 22, "magnetic_order": "none"}, "notes_on_the_results": {"notes": ["Without the coupling, neither edge is a threefold level that lies clear of the other bands, so no split-off energy is given.", "The remaining notes are on the crystal's structure and ground state.", "The ground state's band edges weren't searched for again with spin–orbit coupling, so its gap with that may be too wide."]}, "run_times": {"this_property": ["r²SCAN single point, 2 runs (20 atoms): 20 s (16 k-points) and 88 s (80 k-points) on 4 vCPUs (Intel Xeon).", "r²SCAN single point with band energies, 2 runs (20 atoms, 16 k-points): 9 s (bands at 19 k-points) and 17 s (bands at 42 k-points) on 16 vCPUs (AMD EPYC).", "r²SCAN single point with band energies, 3 runs (20 atoms, 16 k-points): from 24 s (bands at 4 k-points) to 54 s (bands at 14 k-points) on 4 vCPUs (Intel Xeon), summing to 1.8 min.", "r²SCAN+SOC single point with band energies (20 atoms, 16 k-points, with a search for the band edges over many further k-points): 50 s on 16 vCPUs (Intel Xeon).", "Together these used 35 vCPU-minutes."]}}